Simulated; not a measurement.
{"formula": "Pd4Zn3", "space_group": "R-3", "property": "electric field gradients and quadrupole couplings", "method": {"name": "r²SCAN", "program": "our DFT code", "known_error": "In our tests on 74 crystals, 83 quadrupole couplings of various elements lay typically 10% from the measured ones, and within 25% four times in five, though small ones can be far off."}, "notes": ["The gradients are for atoms at rest. Vzz is the tensor's principal value of largest size. A coupling is the size of eQVzz/h, for the isotope's tabulated quadrupole moment Q (Stone, IAEA, INDC(NDS)-0833, 2021). A site's number counts its element's sites in the structure's order."], "caution": "Some of these results are doubtful; see the notes after them.", "values": {"sites": {"Pd1": {"Vzz_1e21_V_per_m2": -1.31, "asymmetry": 0.0, "isotope": "105Pd", "quadrupole_coupling_size_MHz": 20.9, "highest_NQR_line_MHz": 6.27}, "Pd2": {"Vzz_1e21_V_per_m2": -7.23, "asymmetry": 0.0, "isotope": "105Pd", "quadrupole_coupling_size_MHz": 115, "highest_NQR_line_MHz": 34.6}, "Pd3": {"Vzz_1e21_V_per_m2": -2.81, "asymmetry": 0.31, "isotope": "105Pd", "quadrupole_coupling_size_MHz": 44.8, "highest_NQR_line_MHz": 13.2}, "Zn": {"Vzz_1e21_V_per_m2": -0.96, "asymmetry": 0.31, "Vzz_axis": "at 60° to its shortest bond (to Pd)", "isotope": "67Zn", "quadrupole_coupling_size_MHz": 2.85, "highest_NQR_line_MHz": 0.838}}}, "structure": {"cell": {"a": 11.355, "c": 5.304}, "sites": [["Pd", "3a", 0, 0, 0], ["Pd", "3b", 0, 0, 0.5], ["Pd", "18f", 0.0498, 0.2473, 0.1726], ["Zn", "18f", 0.0476, 0.2316, 0.6798]], "relaxed_in": "r²SCAN", "starting_structure": "a calculated one from the Alexandria database"}, "ground_state": {"method": "r²SCAN", "program": "our DFT code", "energy_above_hull_meV_per_atom": 13, "magnetic_order": "none"}, "notes_on_the_results": {"notes": ["The gradient at Pd1, Pd2 and Pd3 is what is left of large parts that cancel. In our repeats of gradients over 0.3 × 10²¹ V/m² that passed our other checks, our DFT code's and VASP's sizes differed by over a quarter at 3 of 36 sites of Pd and 12 of 55 of Pt.", "At Pd1, Pd2 and Pd3, a coarser mesh of k-points may change the gradient by up to a quarter, or by 0.04 × 10²¹ V/m² where it is small."]}, "run_times": {"this_property": ["Our DFT code, r²SCAN single point with electric field gradients, 2 runs (14 atoms): 18 s (490 k-points) and 27 s (1,080 k-points) on 16 vCPUs (AMD EPYC)."]}}